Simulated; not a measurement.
{"material": "amorphous Ge₃₈Ga₃₀Te₃₂", "family": "selector and phase-change alloys", "design": {"base": "Te", "second": "Ge", "second_percent": 38, "third": "Ga", "third_percent": 30, "fourth": null, "fourth_percent": 0}, "nominal_atomic_percent": {"Ga": 30.0, "Ge": 38.0, "Te": 32.0}, "method": "One cell of this glass, which learned potentials quenched from the melt and DFT then relaxed. One cell's values scatter about the glass's. The melts were cooled under a load, which was chosen to bring six trial glasses near their measured densities. So fast a quench leaves more disorder than a real glass has, and the composition may really crystallise or unmix. VASP then calculated the cells in r²SCAN+rVV10 at one k-point, without spin. A cell counts as relaxed if no force is over 0.15 eV/Å. A learned potential proposes how the ions follow a strain or a field, and directions in which it slides are pinned. That can leave one cell's modulus a fifth too high. The moduli are Voigt's averages, an upper bound. Neighbours are counted within 0.4 Å of the sum of their covalent radii but not across four-membered rings, and their means are over the atoms. The mean bond length averages each kind of bond's median. The formation energy is from the elements' crystals and molecules, whose runs had their own cutoff and k-meshes, with no correction. The electrons' responses are plain r²SCAN's. The spectrum is of independent electrons on a finer mesh, with the empty bands raised by HSE06's shift. Tauc's line is fitted where α is 100,000 to 400,000 per cm. The index is at 1550 nm, from that spectrum alone. The index leaves out the defects' absorption, below the Tauc gap or under 0.25 eV in r²SCAN. A nearly gapless cell's index can be a fifth from the others'.", "check_against_measurements": {"summary": "Against measurements on chalcogenide films and glasses, this method's mean error, and its root-mean-square error in a change, were: density 3% low and 4% (32 cases, and 1 with no value); Young's modulus 14% low and 20% (32 cases); index 7% high and 11% (18 cases); dielectric constant κ 4% high and 24% (8 cases, and 2 with no value); Tauc gap 22% low and 29% (27 cases). Over amorphous materials of all sorts, they were 1% high and 2% for 50 bond lengths, and 1% high and 13% for 53 coordination numbers. Between like materials the Tauc gap did no better than predicting no change. There were too few cases to judge dielectric constant κ. No formation energy or thermal conductivity was compared.", "properties": {"density": {"bar": "met", "least_change_taken_as_resolved": "10%"}, "Young's modulus": {"bar": "missed, with an error in a change of 20%, against a bar of 13% and 44% for predicting no change", "least_change_taken_as_resolved": "22%"}, "refractive index": {"bar": "missed, with an error in a change of 11%, against a bar of 3.5% and 22% for predicting no change", "least_change_taken_as_resolved": "13%"}, "mean bond length": {"bar": "missed, with an error in a change of 2.7% among films, against a bar of 2% and 22% for predicting no change", "least_change_taken_as_resolved": "4%"}, "mean coordination number": {"bar": "missed, with an error in a change of 13% (15% among films), against a bar of 10% and 69% for predicting no change", "least_change_taken_as_resolved": "17%"}}, "failed": {"Tauc gap, between like materials": "an error in a change of 29%, against a bar of 9% and 24% for predicting no change"}}, "atoms_in_the_cell": {"Ga": 30, "Ge": 38, "Te": 32}, "density_g_per_cm3": 5.433, "youngs_modulus_gpa": 50.6, "mean_coordination": 3.58, "mean_bond_length_angstrom": 2.589, "formation_energy_ev_per_atom": -0.05, "refractive_index": 4.32, "tauc_gap_ev": 0.683, "bulk_modulus_gpa": 35.849, "shear_modulus_gpa": 20.004, "electronic_dielectric_constant": 14.909, "hse06_gap_between_levels_at_gamma_ev": 0.767, "failures": [], "structure_from_the_learned_potential": {"cubic_cell_side_angstrom": 13.928, "positions_angstrom": {"Ga": [[0.513, 11.871, 2.565], [9.65, 11.148, 5.421], [9.468, 9.591, 1.15], [9.904, 7.689, 7.81], [8.632, 3.587, 5.549], [0.963, 1.488, 11.684], [11.979, 10.844, 6.318], [6.084, 7.324, 12.86], [6.68, 0.204, 0.895], [7.823, 12.067, 3.979], [2.167, 0.287, 13.402], [11.306, 1.067, 8.036], [10.86, 6.907, 4.193], [5.2, 5.141, 6.962], [8.794, 0.288, 11.45], [8.211, 3.458, 8.946], [3.764, 13.212, 4.933], [5.9, 13.121, 8.765], [3.169, 5.972, 11.126], [5.215, 7.075, 3.533], [1.566, 13.098, 6.061], [11.88, 13.829, 1.153], [2.917, 8.769, 5.558], [2.542, 7.514, 0.454], [3.297, 2.492, 8.735], [2.948, 4.474, 3.319], [0.451, 9.331, 9.596], [12.273, 6.625, 0.793], [12.025, 1.286, 4.327], [12.017, 2.652, 12.876]], "Ge": [[1.228, 1.362, 9.272], [10.32, 6.583, 13.215], [7.34, 6.587, 10.744], [4.445, 7.594, 9.701], [5.726, 9.054, 2.265], [2.466, 2.777, 5.049], [12.086, 12.161, 13.371], [0.899, 13.05, 8.429], [8.969, 8.321, 9.978], [6.714, 11.884, 13.895], [13.324, 8.74, 11.746], [2.403, 11.953, 12.471], [12.877, 4.864, 2.402], [5.322, 2.63, 12.152], [0.765, 5.567, 11.59], [4.533, 8.897, 0.13], [4.224, 10.185, 3.877], [11.294, 3.053, 2.756], [7.507, 10.69, 1.999], [6.264, 4.901, 9.212], [4.654, 10.93, 12.794], [6.136, 3.624, 5.248], [7.659, 10.393, 10.246], [0.341, 3.551, 12.807], [8.459, 11.838, 12.102], [0.382, 1.321, 5.411], [0.299, 7.152, 13.365], [10.809, 8.509, 11.715], [10.929, 3.597, 10.922], [4.709, 1.557, 4.961], [9.757, 1.761, 9.735], [5.209, 9.854, 10.599], [10.66, 1.902, 0.749], [4.322, 3.957, 10.352], [1.73, 11.457, 10.077], [9.117, 5.075, 11.7], [10.295, 10.54, 12.98], [8.547, 1.33, 13.656]], "Te": [[13.138, 5.81, 4.841], [9.832, 1.168, 5.869], [13.465, 2.585, 7.64], [12.623, 5.423, 9.903], [9.379, 4.774, 3.274], [11.652, 12.687, 3.457], [8.224, 7.247, 0.69], [5.45, 7.589, 6.105], [9.933, 4.96, 7.473], [8.236, 12.012, 8.239], [11.665, 8.699, 2.392], [5.46, 1.45, 7.526], [9.021, 8.368, 5.424], [3.364, 12.202, 2.459], [5.604, 4.557, 2.818], [1.151, 3.778, 1.409], [12.474, 0.145, 11.592], [7.46, 0.624, 3.336], [4.144, 5.472, 13.607], [5.732, 11.513, 5.571], [0.334, 10.672, 13.766], [2.587, 4.485, 7.078], [0.584, 0.452, 1.685], [12.23, 12.523, 8.396], [4.005, 11.248, 8.684], [6.045, 0.237, 11.203], [12.473, 8.588, 7.649], [4.327, 1.578, 0.492], [7.502, 3.707, 13.351], [2.198, 7.944, 8.189], [2.44, 7.115, 3.264], [0.549, 10.771, 5.096]]}}, "structure_relaxed_by_dft": {"cubic_cell_side_angstrom": 13.977, "positions_angstrom": {"Ga": [[0.587, 12.036, 2.632], [9.719, 11.176, 5.303], [9.544, 9.621, 1.188], [9.857, 7.732, 7.745], [8.728, 3.621, 5.536], [0.999, 1.444, 11.755], [12.003, 10.928, 6.26], [6.071, 7.328, 12.906], [6.661, 0.203, 0.918], [7.812, 12.118, 4.005], [2.158, 0.314, 13.536], [11.332, 1.083, 8.079], [10.938, 6.894, 4.163], [5.252, 5.141, 6.992], [8.859, 0.267, 11.541], [8.311, 3.495, 8.985], [3.814, 13.211, 5.058], [5.868, 13.232, 8.838], [3.226, 6.071, 11.079], [5.24, 7.11, 3.545], [1.572, 13.12, 6.14], [11.972, 13.872, 1.095], [3.009, 8.834, 5.634], [2.527, 7.601, 0.352], [3.349, 2.467, 8.755], [2.916, 4.5, 3.408], [0.389, 9.344, 9.574], [12.288, 6.61, 0.75], [12.069, 1.275, 4.378], [12.0, 2.765, 12.94]], "Ge": [[1.264, 1.331, 9.332], [10.292, 6.6, 13.253], [7.282, 6.62, 10.753], [4.497, 7.729, 9.644], [5.757, 9.078, 2.245], [2.495, 2.721, 5.1], [12.237, 12.149, 13.399], [0.875, 13.052, 8.525], [8.874, 8.348, 9.929], [6.788, 11.92, 13.97], [13.091, 8.114, 11.318], [2.398, 11.989, 12.743], [12.914, 4.836, 2.349], [5.361, 2.622, 12.135], [0.888, 5.546, 11.718], [4.565, 8.952, 0.101], [4.262, 10.228, 3.896], [11.372, 3.005, 2.757], [7.551, 10.71, 2.027], [6.324, 4.867, 9.244], [4.689, 11.042, 12.916], [6.202, 3.632, 5.268], [7.635, 10.456, 10.287], [0.319, 3.5, 12.816], [8.519, 11.838, 12.142], [0.369, 1.33, 5.496], [0.233, 7.234, 13.361], [10.678, 8.501, 11.679], [10.931, 3.695, 10.959], [4.848, 1.537, 4.959], [9.81, 1.777, 9.818], [5.189, 9.98, 10.7], [10.683, 1.885, 0.739], [4.335, 3.984, 10.377], [1.623, 11.507, 10.292], [9.08, 5.149, 11.701], [10.385, 10.545, 13.041], [8.553, 1.312, 13.754]], "Te": [[13.155, 5.675, 4.83], [9.858, 1.178, 5.893], [13.511, 2.59, 7.754], [12.808, 5.624, 9.956], [9.431, 4.748, 3.211], [11.69, 12.734, 3.398], [8.234, 7.295, 0.701], [5.5, 7.619, 6.144], [10.031, 4.983, 7.462], [8.199, 12.126, 8.319], [11.757, 8.695, 2.384], [5.544, 1.475, 7.56], [9.055, 8.374, 5.299], [3.384, 12.276, 2.534], [5.608, 4.584, 2.836], [1.207, 3.991, 1.313], [12.556, 0.117, 11.612], [7.444, 0.645, 3.368], [4.113, 5.529, 13.625], [5.795, 11.471, 5.673], [0.433, 10.704, 0.145], [2.626, 4.471, 7.118], [0.595, 0.587, 1.77], [12.227, 12.57, 8.38], [3.921, 11.388, 8.831], [6.095, 0.208, 11.297], [12.433, 8.666, 7.58], [4.376, 1.62, 0.464], [7.528, 3.684, 13.347], [2.162, 7.969, 8.172], [2.48, 7.184, 3.328], [0.536, 10.827, 5.106]]}}, "run_times": ["melt and quench on a learned NEP in LAMMPS, and an anneal on PET-MAD-S 1.6, 6 runs (100 atoms): 1,274 to 1,743 s each on 4 vCPUs (AMD EPYC).", "r²SCAN+rVV10 relaxation in VASP, 6 runs (100 atoms): 305 to 872 s each on 16 vCPUs (AMD EPYC, Intel Xeon).", "r²SCAN response to a field in VASP, with no result, 3 runs: 59 to 101 s each on 16 vCPUs (AMD EPYC, Intel Xeon).", "r²SCAN+rVV10 elastic constants in VASP, 6 runs (100 atoms): 583 to 1,127 s each on 16 vCPUs (AMD EPYC, Intel Xeon).", "HSE06 levels in VASP, 4 runs (100 atoms): 155 to 249 s each on 16 vCPUs (AMD EPYC).", "r²SCAN optical spectrum in VASP, 4 runs (100 atoms): 338 to 439 s each on 16 vCPUs (AMD EPYC).", "r²SCAN response to a field in VASP (100 atoms): 2,379 s on 16 vCPUs (AMD EPYC).", "r²SCAN+rVV10 force constants in VASP (100 atoms): 616 s on 16 vCPUs (AMD EPYC)."]}